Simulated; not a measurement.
{"guest": "Ga", "face": "PtSi(011)", "about": "Ga in place of Si, from the face inwards. That bears on whether it gathers at the face of a growing film of PtSi, or is buried in it. The face was cut from the crystal with a = 5.66, b = 3.63, c = 5.97 Å, with Si outermost.", "method": "Plane-wave PAW DFT in VASP 6.6.1, with its usual datasets at 450 eV. rev-vdW-DF2 made the structures, from the proposals of the learned potential PET-MAD. RPBE, BEEF-vdW and r²SCAN+rVV10 are single points on those, with all lengths scaled to each one's own lattice. The face is an ideal one, in a small cell with no other defect, and energies are electronic unless they say otherwise. The slab is Pt32Si32, 11.3 Å thick with its lowest 20 atoms held, in a cell of 0.79 nm² by 24.9 Å. Its k-mesh is 3×3 for structures and 4×4 shifted for energies, which are extrapolated from a Gaussian smearing of 0.2 eV, and have a dipole correction. The slab's runs have no spin, and each state was tested for a magnet from one start in rev-vdW-DF2. As the clean slab relaxed, an atom moved by 0.34 Å from the ideal cut. Against rev-vdW-DF2's, lengths are +0.7% in RPBE, +0.5% in BEEF-vdW, -0.5% in r²SCAN+rVV10. The guest is counted from GaH3 less 3/2 H2, in the gas, and the atom that it replaces from solid Si, which needn't be in equilibrium with this compound.", "search": "One Si atom was replaced in each of 4 of its planes. At each site, PET-MAD relaxed 32 starts up to 1.5 Å off the site, and DFT the lowest one or two that stayed within 2.4 Å of it and left the other atoms on theirs. Any structure in which whole planes of the film had slid was set aside, even if lower, since these values are for the unfaulted film. The guest may be lower between the atoms, on top of the face, or where a neighbour has filled the site, none of which is sought here, and nor is any barrier.", "known_errors": ["Our check against measurements, mostly quoted ones, had only lone atoms in pure metals, with no halogen and only two on a lattice site. It added the interstitials' zero-point energies. For the deepest H's energy against the enthalpy of solution in the bulk, in 14 cases (H), rev-vdW-DF2 was off by a mean 0.11 eV (24% of their mean size), and by 21% in the changes between them, which met our mark. The first figure is 42% in RPBE, 52% in BEEF-vdW and 23% in r²SCAN+rVV10. For the face's state against the deepest, beside the enthalpy of segregation, in 15 cases (C, S, Si and H), rev-vdW-DF2 was off by a mean 0.29 eV (23% of their mean size), and by 56% in the changes between them, which missed our mark. The first figure is 25% in RPBE, 25% in BEEF-vdW and 30% in r²SCAN+rVV10. Those on a lattice site were off by 0.70 eV (50%) and 0.75 eV (79%), against measurements that we had marked beforehand as weak.", "In random samples, the differences between a case's states and tops moved by a mean 0.01 eV (1% of their mean size) and at most 0.10 eV, in 174 cases, with two more k-points each way in rev-vdW-DF2. Lone atoms' formation energies then moved by a mean 0.01 eV (1% of their mean size) and at most 0.14 eV, in 171 cases. The Bader charges' grid wasn't tested.", "Our DFT code, a second code with its own datasets, differed on the energies between states and tops by a mean 0.02 eV (1% of their mean size) and at most 0.14 eV, in 122 cases, and in r²SCAN+rVV10 by a mean 0.02 eV (1% of their mean size) and at most 0.15 eV, in 122 cases. It didn't repeat the formation energies.", "On lattice sites, a larger slab moved those differences in rev-vdW-DF2 by a mean 0.11 eV (13% of their mean size) and at most 0.53 eV, in 18 cases, and the formation energies by a mean 0.09 eV (5% of their mean size) and at most 0.59 eV, in 20 cases.", "Between the atoms, a larger slab moved those differences in rev-vdW-DF2 by a mean 0.08 eV (4% of their mean size) and at most 0.37 eV, in 9 cases, and the formation energies by a mean 0.05 eV (4% of their mean size) and at most 0.20 eV, in 9 cases.", "With three times the starts, on the same potential, 1 of 119 states and 1 of 15 tops were new or over 0.05 eV lower."], "sites": [{"site_under_the_outermost_atoms_Å": 0.0, "the_guest_lies": "in the site", "formation_energy_eV": {"rev-vdW-DF2": -1.82, "RPBE": -1.49, "BEEF-vdW": -1.8, "r²SCAN+rVV10": -1.87, "range": "0.38 eV, 22% of their mean size", "signs": "agree"}, "energy_over_that_at_5.1_Å_eV": {"rev-vdW-DF2": -0.11, "RPBE": -0.14, "BEEF-vdW": -0.21, "r²SCAN+rVV10": 0.0, "range": "0.21 eV, 183% of their mean size", "signs": "too near zero to tell"}, "in_rev-vdW-DF2": {"move_off_the_site_Å": 0.13, "height_over_the_clean_face's_outermost_atoms_Å": 0.13, "nearest_neighbours_Å": {"Pt": [2.56, 2.6, 2.63, 2.67], "Si": [2.83]}, "bader_charge_e": 0.52, "largest_move_of_a_film_atom_Å": 0.05, "it_and_its_neighbours_Å": "Ga 0.00 0.00 0.13; Pt 0.00 -2.31 -0.98; Pt -0.97 2.14 -0.97; Pt -2.23 -0.44 -1.19; Pt 2.26 -0.54 -1.18; Si 1.28 1.59 -1.83"}}, {"site_under_the_outermost_atoms_Å": 1.9, "the_guest_lies": "in the site", "formation_energy_eV": {"rev-vdW-DF2": -1.47, "RPBE": -1.12, "BEEF-vdW": -1.37, "r²SCAN+rVV10": -1.61, "range": "0.49 eV, 35% of their mean size", "signs": "agree"}, "energy_over_that_at_5.1_Å_eV": {"rev-vdW-DF2": 0.24, "RPBE": 0.23, "BEEF-vdW": 0.23, "r²SCAN+rVV10": 0.27, "range": "0.04 eV, 16% of their mean size", "signs": "agree"}, "in_rev-vdW-DF2": {"move_off_the_site_Å": 0.08, "height_over_the_clean_face's_outermost_atoms_Å": -1.93, "nearest_neighbours_Å": {"Pt": [2.52, 2.52, 2.54, 2.57, 2.61, 2.74], "Si": [2.76, 2.93]}, "bader_charge_e": 0.67, "largest_move_of_a_film_atom_Å": 0.14, "it_and_its_neighbours_Å": "Ga 0.00 0.00 -1.93; Pt 0.05 2.38 -1.12; Pt 0.93 -2.20 -1.12; Pt 2.28 0.52 -0.93; Pt -2.33 0.49 -0.95; Pt -0.42 -1.03 -4.29; Pt 0.93 1.58 -3.97; Si -1.28 -1.58 -0.07; Si -2.65 -0.57 -3.05"}}, {"site_under_the_outermost_atoms_Å": 3.1, "the_guest_lies": "in the site", "formation_energy_eV": {"rev-vdW-DF2": -1.65, "RPBE": -1.31, "BEEF-vdW": -1.55, "r²SCAN+rVV10": -1.82, "range": "0.51 eV, 32% of their mean size", "signs": "agree"}, "energy_over_that_at_5.1_Å_eV": {"rev-vdW-DF2": 0.06, "RPBE": 0.04, "BEEF-vdW": 0.04, "r²SCAN+rVV10": 0.05, "range": "0.02 eV, of values near zero", "signs": "agree"}, "in_rev-vdW-DF2": {"move_off_the_site_Å": 0.04, "height_over_the_clean_face's_outermost_atoms_Å": -3.03, "nearest_neighbours_Å": {"Pt": [2.47, 2.51, 2.55, 2.6, 2.63, 2.64], "Si": [2.9, 2.94]}, "bader_charge_e": 0.76, "largest_move_of_a_film_atom_Å": 0.13, "it_and_its_neighbours_Å": "Ga 0.00 0.00 -3.03; Pt -0.95 -0.65 -0.85; Pt 2.29 0.42 -3.97; Pt -2.31 0.45 -4.01; Pt 0.00 2.32 -4.19; Pt 1.33 1.13 -1.06; Pt 0.90 -2.19 -4.19; Si -1.32 -1.61 -5.04; Si 0.02 -2.71 -1.87"}}, {"site_under_the_outermost_atoms_Å": 5.1, "the_guest_lies": "in the site", "formation_energy_eV": {"rev-vdW-DF2": -1.71, "RPBE": -1.35, "BEEF-vdW": -1.6, "r²SCAN+rVV10": -1.88, "range": "0.53 eV, 32% of their mean size", "signs": "agree"}, "in_rev-vdW-DF2": {"move_off_the_site_Å": 0.04, "height_over_the_clean_face's_outermost_atoms_Å": -5.08, "nearest_neighbours_Å": {"Pt": [2.52, 2.53, 2.53, 2.59, 2.62, 2.69], "Si": [2.89, 2.92]}, "bader_charge_e": 0.7, "largest_move_of_a_film_atom_Å": 0.1, "it_and_its_neighbours_Å": "Ga 0.00 0.00 -5.08; Pt 0.81 0.69 -7.37; Pt -2.30 -0.46 -4.13; Pt 2.28 -0.52 -4.12; Pt -0.94 2.13 -3.93; Pt -0.01 -2.36 -3.94; Pt -1.46 -1.17 -7.01; Si 1.32 1.62 -3.08; Si -0.10 2.72 -6.14"}}], "run_times": ["rev-vdW-DF2 single points on a crystal at several volumes in VASP, 2 runs (2 to 8 atoms): 395 to 790 s each on 16 vCPUs (AMD EPYC).", "RPBE single points on a crystal at several volumes in VASP, 2 runs (2 to 8 atoms): 23 to 208 s each on 16 vCPUs (AMD EPYC).", "BEEF-vdW single points on a crystal at several volumes in VASP, 2 runs (2 to 8 atoms): 395 to 862 s each on 16 vCPUs (AMD EPYC).", "r²SCAN+rVV10 single points on a crystal at several volumes in VASP, 2 runs (2 to 8 atoms): 367 to 845 s each on 16 vCPUs (AMD EPYC).", "a search with the learned potential PET-MAD, 5 runs (64 atoms): 69 to 78 s each on 16 vCPUs (AMD EPYC).", "rev-vdW-DF2 relaxation of a slab in VASP, with the learned potential PET-MAD choosing the steps, 6 runs (64 atoms): 652 to 879 s each on 16 vCPUs (AMD EPYC).", "rev-vdW-DF2 single point on a slab in VASP, with Bader's charges by critic2, 5 runs (64 atoms): 338 to 545 s each on 16 vCPUs (AMD EPYC).", "RPBE, BEEF-vdW and r²SCAN+rVV10 single points on a slab in VASP, 5 runs (64 atoms): 1,737 to 4,148 s each on 16 vCPUs (AMD EPYC, Intel Xeon).", "rev-vdW-DF2 test for spin in VASP, 5 runs (64 atoms): 1,245 to 8,370 s each on 16 vCPUs (AMD EPYC, Intel Xeon).", "rev-vdW-DF2 relaxation of a molecule, and its single points in four functionals, in VASP, 2 runs (2 to 4 atoms): 132 to 321 s each on 16 vCPUs (AMD EPYC)."]}